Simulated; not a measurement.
{"formula": "SrPdBi3", "space_group": "Pmn2_1", "property": "orbital make-up of the electronic states", "method": {"name": "r²SCAN+rVV10, with Löwdin's projections of the states", "program": "our DFT code", "known_error": "In our tests on 61 crystals, our DFT code and VASP agreed within 0.05 eV on a centre and 1 point on a share nine times in ten, but another choice of orbitals often changes a share by 10 to 60% of itself, and typically moves a centre by 0.1 eV, or by 0.3 for an early metal's d and 0.7 for a metal's p."}, "notes": ["Our DFT code projects the states on free atoms' orbitals, made orthogonal by Löwdin's method, and our own script averages over energy, so counts and shares are approximate.", "A shell's centre is the mean energy of the middle 80% of its filled states, over all its element's atoms, and its marks are the means around their 10% and 90% points. Its count includes its share of the bonds, so a formally empty shell has one too.", "Energies are from the Fermi level, and states are counted down to −12 eV, or −17 for Bi 6s and Bi 6p. A shell may have gaps between its marks, so its centre is a mean and needn't be a level. Weight in a distant band can pull a mark far out, and the centre too.", "Densities of states are of both spins, and are converged to about 5%, except beside narrow peaks and in dips. Those at the Fermi level are averaged over about 0.1 eV, so beside a steep edge they take in its tail.", "The rest of the states lies in shells that aren't named, such as most elements' outer s, or in no orbital, as between the atoms. Most metals' empty p shells aren't projected on, so their neighbours' counts and shares take in part of that weight.", "The empty d shell of Sr is projected on for the shares, and not for the counts.", "The d shell of Sr is wide enough to take in part of the neighbours' states, so its weight at the Fermi level can be too high.", "These states are calculated without spin–orbit coupling, which would split Bi 6p."], "values": {"filled_shells": {"Pd 4d": {"electrons_per_atom": 9.4, "centre_eV": -3.37, "lower_mark_eV": -4.4, "upper_mark_eV": -1.9}, "Bi 6s": {"electrons_per_atom": 1.9, "centre_eV": -11.12, "lower_mark_eV": -12.4, "upper_mark_eV": -6.5}, "Bi 6p": {"electrons_per_atom": 3.5, "centre_eV": -2.84, "lower_mark_eV": -5.3, "upper_mark_eV": -0.6}}, "states_at_the_fermi_level_per_eV_per_atom": 0.46, "mean_states_per_eV_per_atom_in_ranges_from_the_fermi_level": {"−1.5 to 0 eV": 0.46, "−0.3 to 0 eV": 0.47, "0 to 0.3 eV": 0.43, "0 to 1.5 eV": 0.47}, "shares_at_the_fermi_level_percent": {"Bi 6p": 67, "Pd 4d": 11, "Sr 4d": 10, "Bi 6s": 6, "the rest": 6}, "states_at_the_fermi_level_per_eV_per_atom_of_its_element": {"Sr 4d": 0.23, "Pd 4d": 0.24, "Bi 6s": 0.047, "Bi 6p": 0.51}}, "structure": {"cell": {"a": 7.043, "b": 6.413, "c": 6.556}, "sites": [["Sr", "2a", 0, 0.1675, 0], ["Pd", "2a", 0, 0.6028, 0.2607], ["Bi", "2a", 0, 0.8952, 0.5621], ["Bi", "4b", 0.2424, 0.3182, 0.4557]], "relaxed_in": "r²SCAN+rVV10", "starting_structure": "a calculated one from the Alexandria database"}, "ground_state": {"method": "r²SCAN+rVV10", "program": "our DFT code", "energy_above_hull_meV_per_atom": 75, "magnetic_order": "none"}, "notes_on_the_results": {"notes": ["Within 1.5 eV of the Fermi level the density of states, per eV and atom and averaged over about 0.1 eV, is highest (0.58) at the lower end of that range. Within 1.5 eV of the Fermi level it is lowest (0.34) at +0.85 eV."]}, "run_times": {"this_property": ["Our DFT code, r²SCAN+rVV10 single point with density of states, 2 runs (10 atoms, 180 k-points, 10×10×10 k-mesh for the density of states): 69 to 80 s each on 16 vCPUs.", "Of these, the runs added for the analysis of the shells (methods run: r²SCAN+rVV10) used 21 vCPU-minutes.", "Of these, the runs added for the analysis of the Fermi level (methods run: r²SCAN+rVV10) used 18 vCPU-minutes.", "A calculation may also rest on runs that weren't added for it."]}}